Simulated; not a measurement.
{"formula": "NbCrRuZn", "space_group": "F-43m", "property": "magnetic ground state among collinear orders", "method": {"name": "r²SCAN", "program": "dft", "known_error": "On metals of V to Ni other than oxides and halides in our tests, it told rightly whether a magnet has a net moment or is an antiferromagnet in 82 of 96, made strong magnets' net moments 14% too large on average, and gave moments to 13 of 22 that have no magnetic order. Its competing phases and elements may have used any of our builds. Put on one zero, their energies agreed within 0.13 meV per atom in nine of ten, but about one magnetic run in fifty ended in another state."}, "notes": ["The moments are spins alone, and a site's is that within a sphere whose radius is about 0.4 of its atom's shortest bond.", "Moments that are too large can reverse the polarisation's sign, as they do in iron.", "r²SCAN puts the magnetic metals Cr, Fe and Co too low in energy beside many of their compounds, so one that has been made can seem unstable, most of all where that element is among its competing phases.", "In our tests r²SCAN made most magnetic metals' net moments too large, a few by over half. A weak moment can be several times too large, and even a large one may not be real."], "caution": "Some of these results are doubtful; see the notes after them.", "structure": {"cell": {"a": 6.159}, "sites": [["Nb", "4a", 0, 0, 0], ["Cr", "4c", 0.25, 0.25, 0.25], ["Ru", "4d", 0.75, 0.75, 0.75], ["Zn", "4b", 0.5, 0.5, 0.5]], "relaxed_in": "r²SCAN", "starting_structure": "a calculated one from the Open Quantum Materials Database"}, "values": {"magnetic_order": "ferromagnetic", "kind_of_order_is_decided_in_this_method": true, "net_moment_μB_per_formula_unit": 2.99, "magnetisation_T": 0.6, "site_moments_μB": {"Nb": -0.31, "Cr": 3.02, "Ru": 0.16}, "spin_polarisation_at_fermi_level_percent": -30, "list_of_orders": [{"order": "parallel spins", "energy_meV_per_magnetic_atom": 0}, {"order": "spins opposed in 1/4 of the Cr–Cr pairs at 4.36 Å and half at 6.16 Å", "energy_meV_per_magnetic_atom": 93}, {"order": "spins opposed in half of the Cr–Cr pairs at 4.36 Å and all at 6.16 Å", "energy_meV_per_magnetic_atom": 156}, {"order": "spins opposed in 2/3 of the Cr–Cr pairs at 4.36 Å and 1/3 at 6.16 Å", "energy_meV_per_magnetic_atom": 258}]}, "ground_state": {"method": "r²SCAN", "program": "dft", "energy_above_hull_meV_per_atom": 25}, "notes_on_the_results": {"notes": ["By their coarse meshes of k-points, the list's energies can be several meV off.", "The polarisation is averaged over about 0.1 eV, and is negative since it favours the minority spin.", "The opposed moments on Nb are too small to count in the order's name, and over 0.5 μB they would make it ferrimagnetic.", "This is the lowest state found from six collinear starts. The list's distances and energies, per Cr, are from rougher runs with fewer k-points, on the structure relaxed from parallel spins. With the two compared states relaxed and with the full k-points, the best other state of short period (spins opposed in half of the pairs at 4.36 Å and all at 6.16 Å) lies 154 meV per Cr higher. An order that turns over less often, as with two layers up and two down, or unevenly, as with one spin in four, lies closer to parallel spins, at +89 meV per Cr with the full k-points, but isn't counted as the best other state. The list leaves out further states, from +295 up.", "The minority spin has a gap of 0.43 eV, with the Fermi level within 0.05 eV of its upper edge."]}}